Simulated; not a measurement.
{"material": "R-3m PdCoO₂(01-12) on P2₁3 CoSi(110)", "family": "joints between two conductors", "design": {"substrate": "CoSi", "film": "PdCoO2", "fit": 1}, "method": "One abrupt interface between two stoichiometric slabs in vacuum, at 0 K, with the film strained to the substrate. Indices are on the axes of each space group's standard setting. Each crystal was relaxed beforehand in r²SCAN+rVV10 in VASP. The learned potential PET-MAD ranked its faces and endings, and with D3 chose the arrangement, and but for magnetic metals and some other magnets set the film's thinning and inner displacements and each slab's far face, which DFT holds as they are. r²SCAN+rVV10 in our DFT code (PAW, 480 eV, dipole correction) relaxed up to 6 Å on each side of the interface, and the same atoms of each slab alone, for up to three pairs of endings. The values are those of the pair with the highest work of separation less the cost of its two cuts, which is the potential's less what the bare slabs gain in DFT.", "check_against_measurements": {"summary": "The works were compared with published values for 30 pairs. The 6 pairs of solid elements, whose values rest on estimated surface energies, were 0.27 J/m² off (root mean square), but the 24 of a metal on a carbide, nitride or boride, mostly measured as liquid drops and then raised by 28% (the median by which the solid metals' calculated surface energies exceed their liquids' measured surface tensions), were 1.3 J/m² too high on average, and their differences hardly beat predicting none (1.15 against 1.26 J/m²). The work functions of 41 faces, nearly all of elements, were 0.31 eV off, and 0.11 eV too low on average. Works between other compounds, and the distance, are unchecked. About a fifth of the library was added after this comparison: most of its magnets, ordered alloys and semimetals, every crystal of over 24 atoms, and those with Pr, Nd or a noble gas.", "properties": {"work of separation": {"bar": "missed, with an error in a change of 1.18 J/m², against a bar of 0.45 and 1.44 for predicting no change", "least_change_taken_as_resolved": "1.45 J/m²"}, "contact potential": {"bar": "missed, with an error in a change of 0.41 eV, against a bar of 0.30 and 0.82 for predicting no change", "least_change_taken_as_resolved": "0.45 eV"}}}, "warnings": ["Nothing tests how far the two crystals would react in time, or whether this interface could be grown. Other faces, endings or oxygen contents can give very different values."], "substrate": {"formula": "CoSi", "space_group": "P2_13", "lattice_lengths_A": [4.376, 4.376, 4.376], "face": "(110)", "cells_in_the_ending": 1, "outer_planes_before_relaxing": "Si, CoSi at 0.6 Å, Co₂ at 1.4 Å, CoSi at 2.1 Å", "on_the_relaxed_bare_face": "each element's outermost atom lies at a depth of 0.0 Å for Si and 0.6 Å for Co", "bare_work_function_eV": 5.1}, "film": {"formula": "PdCoO2", "space_group": "R-3m", "lattice_lengths_A": [2.817, 2.817, 17.74], "face": "(01-12)", "cells_in_the_ending": 1, "outer_planes_before_relaxing": "O, PdCo at 0.5 Å, O at 1.1 Å, O at 2.4 Å", "on_the_relaxed_bare_face": "each element's outermost atom lies at a depth of 0.0 Å for O, 0.5 Å for Co and 0.5 Å for Pd", "note": "The lattice lengths are the unstrained crystal's, and the bare levels the strained film's.", "bare_work_function_eV": 5.0}, "fit": "3 cells of PdCoO₂(01-12) on 2 of CoSi(110), with [01-1-1] along [1-10], in 54.2 Å² and 124 atoms; the film is strained by +3.6% and +0.9% in the plane and −1.7% along its normal", "values": {"work_of_separation_J_per_m2": 2.28, "shortest_distance_across_A": 1.73, "contact_potential_eV": -0.1}, "standard_errors": {}, "definitions": {"work_of_separation_J_per_m2": "The energy to part the interface into two relaxed slabs, with the film still strained.", "shortest_distance_across_A": "The shortest distance between an atom of the substrate and one of the film.", "contact_potential_eV": "The film's work function less the substrate's, on the bare faces that join."}, "search": ["the learned potential PET-MAD, with D3's dispersion, relaxed 32 placings, and has a work of separation of 2.50 J/m² for this one", "CoSi ends, before relaxing and in one cell of its face, in Si, CoSi at 0.6 Å, Co₂ at 1.4 Å, CoSi at 2.1 Å", "PdCoO₂ ends, before relaxing and in one cell of its face, in O, PdCo at 0.5 Å, O at 1.1 Å, O at 2.4 Å"], "other_endings": [], "bonding": "shortest distance across 1.73 Å (O–Si, the film's atom first); contacts within 1.17 times their covalent radii and 0.7 Å of both atoms' shortest: O–Si 3.7 per nm² at 1.73 Å, O–Co 1.8 per nm² at 1.99 Å, Pd–Si 5.5 per nm² at 2.26–2.50 Å, Pd–Co 3.7 per nm² at 2.57–2.60 Å, Co–Si 1.8 per nm² at 2.77 Å", "structure": {"cell_A": [[0.0, 6.188, 0.0], [-8.752, 0.0, 0.0], [0.0, 0.0, 38.4]], "symbols": "Si Co Si Co Co Co Si Si Si Co Si Co Co Co Si Si Si Co Si Co Co Co Si Si Si Co Si Co Co Co Si Si Si Co Si Co Co Co Si Si Si Co Si Co Co Co Si Si Si Co Si Co Co Co Si Si Si Co Si Co Co Co Si Si O Co Pd O O Co Pd O O Co Pd O O Co Pd O O Co Pd O O Co Pd O O Co Pd O O Co Pd O O Co Pd O O Co Pd O O Co Pd O O Co Pd O O Co Pd O O Co Pd O O Co Pd O", "substrate_atoms": 64, "positions_from_the_learned_potential_A": [[-1.73, 6.06, 7.58], [-3.89, 5.53, 8.16], [-2.64, 3.65, 8.14], [-0.49, 3.16, 8.8], [-2.63, 1.53, 8.97], [-1.72, 5.31, 9.72], [-0.4, 1.01, 9.48], [-3.97, 4.65, 10.23], [-1.78, 3.07, 10.59], [-3.91, 2.43, 11.19], [-2.6, 0.59, 11.16], [-0.47, 0.0, 11.84], [-2.65, 4.64, 12.08], [-1.72, 2.2, 12.72], [-0.41, 4.06, 12.71], [-3.97, 1.55, 13.29], [-1.78, 0.0, 13.68], [-3.9, 5.53, 14.27], [-2.61, 3.67, 14.27], [-0.48, 3.09, 14.89], [-2.66, 1.54, 15.14], [-1.78, 5.28, 15.82], [-0.43, 0.95, 15.79], [-3.94, 4.65, 16.45], [-1.8, 3.11, 16.8], [-3.9, 2.43, 17.31], [-2.6, 0.52, 17.52], [-0.47, 6.18, 17.95], [-2.69, 4.56, 18.45], [-1.62, 2.19, 18.79], [-0.34, 4.1, 18.93], [-4.03, 1.65, 19.42], [-6.1, 6.06, 7.58], [-8.27, 5.53, 8.16], [-7.01, 3.65, 8.14], [-4.86, 3.16, 8.8], [-7.01, 1.53, 8.97], [-6.1, 5.31, 9.72], [-4.78, 1.01, 9.48], [-8.34, 4.65, 10.23], [-6.16, 3.07, 10.59], [-8.29, 2.43, 11.19], [-6.97, 0.59, 11.16], [-4.84, 0.0, 11.84], [-7.03, 4.64, 12.08], [-6.1, 2.2, 12.72], [-4.79, 4.06, 12.71], [-8.34, 1.55, 13.29], [-6.15, 0.0, 13.68], [-8.3, 5.54, 14.24], [-6.97, 3.68, 14.26], [-4.82, 3.09, 14.9], [-7.03, 1.54, 15.12], [-6.06, 5.3, 15.76], [-4.76, 0.96, 15.81], [-8.39, 4.66, 16.33], [-6.16, 3.11, 16.7], [-8.3, 2.44, 17.23], [-6.95, 0.56, 17.33], [-4.8, 0.01, 18.02], [-7.07, 4.65, 18.06], [-6.14, 2.17, 18.68], [-5.05, 4.15, 18.94], [-8.21, 1.45, 19.27], [-5.64, 3.23, 30.82], [-4.18, 2.19, 30.33], [-5.64, 5.13, 30.29], [-5.64, 0.96, 29.94], [-4.18, 2.52, 28.53], [-5.64, 1.39, 28.07], [-4.18, 4.48, 28.03], [-4.18, 0.25, 27.57], [-5.64, 1.85, 26.24], [-4.18, 0.71, 25.75], [-5.64, 3.81, 25.75], [-5.64, 5.76, 25.25], [-4.19, 1.18, 23.92], [-5.64, 0.01, 23.42], [-4.17, 3.15, 23.45], [-4.16, 5.1, 22.89], [-5.68, 0.46, 21.59], [-4.15, 5.63, 21.04], [-5.64, 2.44, 21.2], [-5.53, 4.41, 20.58], [-8.56, 3.23, 30.82], [-7.1, 2.19, 30.33], [-8.56, 5.13, 30.29], [-8.56, 0.96, 29.94], [-7.1, 2.52, 28.53], [-8.56, 1.39, 28.07], [-7.1, 4.48, 28.03], [-7.1, 0.25, 27.57], [-8.56, 1.85, 26.24], [-7.1, 0.71, 25.75], [-8.56, 3.81, 25.75], [-8.56, 5.76, 25.26], [-7.1, 1.15, 23.92], [-8.56, 0.0, 23.43], [-7.09, 3.12, 23.46], [-7.09, 5.05, 22.91], [-8.54, 0.44, 21.61], [-7.1, 5.52, 21.04], [-8.59, 2.44, 21.27], [-8.62, 4.38, 20.57], [-2.72, 3.23, 30.82], [-1.26, 2.19, 30.33], [-2.72, 5.13, 30.29], [-2.72, 0.96, 29.94], [-1.27, 2.52, 28.53], [-2.73, 1.39, 28.07], [-1.27, 4.48, 28.03], [-1.27, 0.25, 27.57], [-2.72, 1.85, 26.24], [-1.27, 0.71, 25.75], [-2.73, 3.81, 25.75], [-2.73, 5.76, 25.25], [-1.26, 1.17, 23.92], [-2.72, 0.05, 23.42], [-1.29, 3.15, 23.47], [-1.29, 5.09, 22.91], [-2.69, 0.55, 21.6], [-1.29, 5.58, 21.07], [-2.71, 2.55, 21.14], [-2.73, 4.53, 20.47]], "relaxed_positions_A": [[-1.73, 6.06, 7.58], [-3.89, 5.53, 8.16], [-2.64, 3.65, 8.14], [-0.49, 3.16, 8.8], [-2.63, 1.53, 8.97], [-1.72, 5.31, 9.72], [-0.4, 1.01, 9.48], [-3.97, 4.65, 10.23], [-1.78, 3.07, 10.59], [-3.91, 2.43, 11.19], [-2.6, 0.59, 11.16], [-0.47, 0.0, 11.84], [-2.65, 4.64, 12.08], [-1.72, 2.2, 12.72], [-0.41, 4.06, 12.71], [-3.97, 1.55, 13.29], [-1.78, 0.0, 13.68], [-3.9, 5.54, 14.28], [-2.61, 3.67, 14.28], [-0.48, 3.11, 14.9], [-2.66, 1.55, 15.17], [-1.78, 5.3, 15.86], [-0.44, 0.97, 15.79], [-3.95, 4.66, 16.47], [-1.8, 3.12, 16.79], [-3.91, 2.46, 17.37], [-2.59, 0.54, 17.52], [-0.47, 6.19, 18.0], [-2.68, 4.57, 18.51], [-1.62, 2.23, 18.82], [-0.3, 4.12, 18.95], [-4.02, 1.64, 19.45], [-6.1, 6.06, 7.58], [-8.27, 5.53, 8.16], [-7.01, 3.65, 8.14], [-4.86, 3.16, 8.8], [-7.01, 1.53, 8.97], [-6.1, 5.31, 9.72], [-4.78, 1.01, 9.48], [-8.34, 4.65, 10.23], [-6.16, 3.07, 10.59], [-8.29, 2.43, 11.19], [-6.97, 0.59, 11.16], [-4.84, 0.0, 11.84], [-7.03, 4.64, 12.08], [-6.1, 2.2, 12.72], [-4.79, 4.06, 12.71], [-8.34, 1.55, 13.29], [-6.15, 0.0, 13.68], [-8.3, 5.55, 14.25], [-6.98, 3.68, 14.26], [-4.82, 3.11, 14.91], [-7.03, 1.56, 15.14], [-6.06, 5.31, 15.78], [-4.77, 0.98, 15.83], [-8.37, 4.68, 16.34], [-6.17, 3.13, 16.72], [-8.3, 2.47, 17.27], [-6.94, 0.58, 17.34], [-4.79, 0.03, 18.07], [-7.07, 4.7, 18.11], [-6.14, 2.18, 18.72], [-5.07, 4.18, 18.95], [-8.22, 1.47, 19.28], [-5.63, 3.15, 30.83], [-4.17, 2.11, 30.34], [-5.63, 5.05, 30.3], [-5.63, 0.88, 29.95], [-4.17, 2.44, 28.54], [-5.63, 1.3, 28.08], [-4.17, 4.4, 28.04], [-4.17, 0.17, 27.58], [-5.63, 1.77, 26.25], [-4.17, 0.63, 25.76], [-5.63, 3.72, 25.76], [-5.63, 5.67, 25.26], [-4.18, 1.11, 23.93], [-5.64, -0.05, 23.43], [-4.16, 3.08, 23.46], [-4.15, 5.03, 22.91], [-5.67, 0.4, 21.6], [-4.14, 5.59, 21.06], [-5.63, 2.37, 21.23], [-5.5, 4.34, 20.62], [-8.55, 3.15, 30.83], [-7.09, 2.11, 30.34], [-8.55, 5.05, 30.3], [-8.55, 0.88, 29.95], [-7.09, 2.44, 28.54], [-8.55, 1.3, 28.08], [-7.09, 4.4, 28.04], [-7.09, 0.17, 27.58], [-8.55, 1.77, 26.25], [-7.09, 0.63, 25.76], [-8.55, 3.72, 25.76], [-8.55, 5.67, 25.27], [-7.09, 1.08, 23.93], [-8.54, -0.07, 23.44], [-7.08, 3.05, 23.5], [-7.08, 4.98, 22.94], [-8.53, 0.37, 21.64], [-7.1, 5.45, 21.03], [-8.57, 2.37, 21.33], [-8.64, 4.31, 20.62], [-2.71, 3.15, 30.83], [-1.25, 2.11, 30.34], [-2.71, 5.05, 30.3], [-2.71, 0.88, 29.95], [-1.25, 2.44, 28.54], [-2.71, 1.3, 28.08], [-1.25, 4.4, 28.04], [-1.25, 0.17, 27.58], [-2.71, 1.77, 26.25], [-1.26, 0.63, 25.76], [-2.71, 3.72, 25.76], [-2.72, 5.68, 25.26], [-1.25, 1.1, 23.94], [-2.71, -0.02, 23.44], [-1.28, 3.08, 23.48], [-1.28, 5.01, 22.92], [-2.68, 0.51, 21.62], [-1.28, 5.53, 21.08], [-2.69, 2.5, 21.18], [-2.73, 4.48, 20.5]], "largest_force_eV_per_A": 0.041}, "run_times": ["structure search with the learned potential PET-MAD and D3 (124 atoms): 250 s on 16 vCPUs (AMD EPYC).", "r²SCAN+rVV10 relaxation of a slab in our DFT code, 3 runs (60 to 124 atoms): 50 to 258 s each on 16 vCPUs (AMD EPYC).", "r²SCAN+rVV10 single point of a slab in our DFT code, 3 runs (60 to 124 atoms): 40 to 271 s each on 16 vCPUs (AMD EPYC)."]}